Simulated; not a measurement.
{"formula": "Cd2ZnSe2S", "space_group": "Cmc2_1", "property": "self-trapping of a carrier as a small polaron", "of": {"carrier": "hole"}, "method": {"name": "r²SCAN+rVV10 supercell at one k-point, searched from several distortions in PBEsol, with the carrier's self-interaction avoided by taking its energy from an orbital of the distorted, neutral cell and its forces from a run with a twentieth of it", "program": "VASP 6.6.1, with our DFT code for the permittivities", "known_error": "In 34 cases in oxides and halides, of which only three were free holes, it agreed with measurement on whether a carrier traps itself."}, "notes": ["A starting distortion around a single atom was calculated for Se and S, and for no other element.", "The remaining notes are on the crystal's structure and ground state.", "The gap in r²SCAN+rVV10 is typically 20 to 30% too narrow, by our tests."], "structure": {"cell": {"a": 12.505, "b": 7.166, "c": 6.708}, "sites": [["Cd", "8b", 0.1588, 0.1754, 0], ["Zn", "4a", 0, 0.3515, 0.4833], ["Se", "8b", 0.1557, 0.1793, 0.6059], ["S", "4a", 0, 0.3563, 0.1348]], "relaxed_in": "r²SCAN+rVV10", "starting_structure": "a calculated one from the Alexandria database"}, "values": {"trapping_energy_eV": 0.0}, "ground_state": {"method": "r²SCAN+rVV10", "program": "our DFT code", "energy_above_hull_meV_per_atom": 22, "magnetic_order": "none"}, "notes_on_the_results": {"notes": ["The supercell has 48 atoms, and its images lie 9.8 Å apart. In that cell, at one mean-value k-point, away from Γ, VASP relaxed four starting distortions with PBEsol, in which none bound the hole, and then the likeliest of them with r²SCAN+rVV10. In r²SCAN+rVV10, at that k-point, the undistorted cell's highest filled orbital is 54% on Se, 24% on S, 13% on Cd and 10% on Zn, counting only what lies within spheres about the atoms.", "No self-trapped hole was found. From the likeliest starting structure it spread too far to count as localised in both functionals, even when the forces that it exerts on the atoms were artificially increased. So the trapping energy is given as 0. A large polaron, wider than the cell, isn't ruled out."]}, "run_times": {"this_property": ["Our DFT code, r²SCAN single point, 2 runs (12 atoms): 9 s (36 k-points) and 20 s (128 k-points) on 4 vCPUs (AMD EPYC).", "Our DFT code, r²SCAN single point with band energies, 3 runs (12 atoms, 36 k-points): from 10 s (bands at 4 k-points) to 27 s (bands at 57 k-points) on 4 vCPUs (AMD EPYC), summing to 47 s.", "Our DFT code, r²SCAN DFPT Γ-point phonons, permittivity and Born charges with their ground state (12 atoms, 72 k-points, 6×6×6 k-mesh for the density and further k-points of its own for the field's response): 2.7 min on 16 vCPUs (AMD EPYC).", "pydefect, finite-size charge corrections: 2 s on 4 vCPUs (AMD EPYC)."]}}